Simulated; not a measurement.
{"formula": "La3BiO7", "space_group": "Cmcm", "property": "Seebeck coefficient against doping and temperature", "of": {"carriers": "electrons"}, "method": {"name": "Boltzmann equation at a constant relaxation time, on r²SCAN's bands with spin–orbit coupling", "program": "The DFT code and BoltzTraP2 26.3.1", "known_error": "In our only tests with gaps over 1 eV in r²SCAN, on three oxides and TiCoSb, whose gaps reach 2.2 eV, it fell short of all 14 measured coefficients, typically by a third."}, "notes": ["BoltzTraP2 interpolated the bands from 124 k-points that symmetry leaves distinct, and misses further points near the edges by about 1 meV.", "Each mass is that of one parabolic band with as many electrons and the same conductivity or Seebeck coefficient.", "The values without an axis are for grains of all orientations side by side.", "While one sign of carrier conducts, the coefficient depends on how the relaxation time changes with energy, and not on its length. The second set of values has scattering in proportion to the density of states, which in doped crystals missed measurements by more, nearly always falling short, and sometimes had the wrong sign.", "The highest power factor is sought among the dopings of 10¹⁷ to 10²¹ per cm³ that give the coefficient the carriers' own sign, and leave the Fermi level within 0.5 eV of the gap.", "Doping only moves the Fermi level in the static crystal's bands, which is crude at 10²¹ per cm³. Phonon drag and polarons are left out, and whether the crystal can be so doped or so heated isn't calculated.", "The remaining notes are on the crystal's structure and ground state.", "The gap in r²SCAN is typically 20 to 30% too narrow, by our tests."], "structure": {"cell": {"a": 11.244, "b": 7.741, "c": 7.941}, "sites": [["La", "4a", 0, 0, 0], ["La", "8g", 0.229, 0.2903, 0.25], ["Bi", "4b", 0, 0.5, 0], ["O", "4c", 0, 0.4086, 0.25], ["O", "8g", 0.1312, 0.021, 0.25], ["O", "16h", 0.1284, 0.3075, 0.535]], "relaxed_in": "r²SCAN", "starting_structure": "a guess, made by putting other elements into another crystal's structure, and relaxing or resizing it with learned potentials"}, "values": {"net_doping_per_cm3": [1e+18, 1e+19, 1e+20, 1e+21], "seebeck_coefficient_microvolt_per_K": {"300 K": [-457, -263, -100, -27], "600 K": [-551, -354, -171, -50], "900 K": [-607, -410, -220, -71]}, "seebeck_coefficient_with_scattering_by_density_of_states_microvolt_per_K": {"300 K": [-401, -211, -62, -3], "600 K": [-492, -296, -118, -5], "900 K": [-545, -347, -159, -16]}, "seebeck_coefficient_by_axis_microvolt_per_K": {"a": {"300 K": [-457, -263, -100, -23], "600 K": [-549, -352, -168, -43], "900 K": [-602, -405, -214, -59]}, "b": {"300 K": [-456, -262, -99, -20], "600 K": [-548, -351, -167, -38], "900 K": [-600, -403, -212, -53]}, "c": {"300 K": [-458, -264, -103, -38], "600 K": [-557, -360, -179, -69], "900 K": [-623, -425, -238, -101]}}, "conductivity_over_relaxation_time_1e18_per_ohm_m_s": {"300 K": [0.037, 0.37, 3.4, 23], "600 K": [0.034, 0.33, 3.2, 22], "900 K": [0.03, 0.3, 2.9, 21]}, "conductivity_over_relaxation_time_by_axis_1e18_per_ohm_m_s": {"a": {"300 K": [0.053, 0.53, 4.9, 31], "600 K": [0.048, 0.48, 4.5, 29], "900 K": [0.043, 0.43, 4.0, 27]}, "b": {"300 K": [0.031, 0.31, 2.8, 17], "600 K": [0.028, 0.28, 2.6, 16], "900 K": [0.025, 0.24, 2.3, 15]}, "c": {"300 K": [0.026, 0.26, 2.5, 22], "600 K": [0.025, 0.24, 2.4, 21], "900 K": [0.023, 0.23, 2.3, 20]}}, "fermi_level_above_the_conduction_band_bottom_eV": {"300 K": [-0.07, -0.01, 0.09, 0.37], "600 K": [-0.2, -0.08, 0.07, 0.36], "900 K": [-0.36, -0.18, 0.02, 0.34]}, "conductivity_mass_in_electron_masses": {"300 K": [0.76, 0.77, 0.83, 1.2], "600 K": [0.84, 0.85, 0.89, 1.3], "900 K": [0.93, 0.94, 0.98, 1.4]}, "seebeck_mass_in_electron_masses": {"300 K": [0.75, 0.75, 0.78, 0.89], "600 K": [0.78, 0.78, 0.8, 0.84], "900 K": [0.8, 0.81, 0.82, 0.82]}, "highest_power_factor_over_relaxation_time_1e10_W_per_m_K2_s": {"300 K": 3.6, "600 K": 9.4, "900 K": 16}, "doping_at_that_power_factor_per_cm3": {"300 K": 5e+19, "600 K": 2e+20, "900 K": 3e+20}, "seebeck_coefficient_at_that_power_factor_microvolt_per_K": {"300 K": -137, "600 K": -140, "900 K": -150}, "gap_of_these_bands_eV": 1.94}, "ground_state": {"method": "r²SCAN", "program": "dft", "energy_above_hull_meV_per_atom": 10, "magnetic_order": "none"}, "notes_on_the_results": {"notes": ["The bands have a gap of 1.94 eV, against a gap of 1.91 eV without spin–orbit coupling. r²SCAN puts empty f bands too low and filled ones too high, so these results would be unreliable if the narrow f bands of La lay near a band edge, which this calculation doesn't tell.", "Within 0.3 eV of their bottom, the conduction bands have minima at Γ (one valley).", "The remaining notes are on the crystal's structure and ground state.", "The crystal lies 10 meV per atom above another structure of this formula, one from Alexandria in space group Cmcm too but with its atoms arranged differently."]}, "run_times": {"this_property": ["r²SCAN+SOC single point with band energies, 3 runs (22 atoms, 36 k-points): from 38 s (bands at 25 k-points) to 76 s (bands at 107 k-points) on 16 vCPUs, summing to 2.7 min.", "BoltzTraP2, band interpolation and Boltzmann transport (22 atoms, 18 bands, 124 irreducible k-points): 6 s on 4 vCPUs (AMD EPYC).", "BoltzTraP2, band interpolation and search for valleys (22 atoms, 18 bands, 124 irreducible k-points): 3 s on 4 vCPUs (AMD EPYC).", "Together these used 44 vCPU-minutes."]}}